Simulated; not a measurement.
{"formula": "Sr2InNbO6", "space_group": "P2_1/c", "property": "relaxed structure and ground state", "method": {"name": "B3LYP", "program": "dft", "in_general": "The crystal is relaxed with density functional theory in a plane-wave PAW code, using B3LYP, a hybrid functional that was fitted to molecules, with a fifth of exact exchange, with spin. DFT starts from a learned potential's guess (PET-MAD or PET-OMat) where that lies near the starting structure, and from the starting structure too where the guess goes far. A few collinear magnetic orders are tried wherever a moment survives, and the relaxation keeps the starting symmetry unless such an order lowers it. All this is at 0 K, for perfectly ordered crystals, without zero-point energy, spin–orbit coupling, a Hubbard U or long-range dispersion forces. Here r²SCAN relaxes each crystal first and searches its magnetic orders. B3LYP then relaxes it again on a coarser k-mesh, and its energy is corrected to the usual mesh by the change that r²SCAN shows between the two. In HSE06, where we tested it, that leaves an error of about 2 meV per atom in an insulator, and up to 20 in a metal. Where both functionals give a crystal no moments and a gap of over 0.15 eV, and r²SCAN shows that the coarser mesh displaces its structure, that is corrected in the same way."}, "structure": {"cell": {"a": 5.767, "b": 5.818, "c": 10.009, "beta": 125.26}, "sites": [["Sr", "4e", 0.243, 0.0316, 0.7495], ["In", "2a", 0, 0, 0], ["Nb", "2d", 0.5, 0, 0.5], ["O", "4e", 0.191, 0.2046, 0.4643], ["O", "4e", 0.2584, 0.7266, 0.4613], ["O", "4e", 0.3322, 0.0181, 0.2614]], "relaxed_in": "B3LYP", "starting_structure": "a measured one from the Crystallography Open Database", "before_relaxation": {"space_group": "P2_1/c", "cell": {"a": 5.735, "b": 5.742, "c": 9.933, "beta": 125.26}, "sites": [["Sr", "4e", 0.2468, 0.0214, 0.7514], ["In", "2a", 0, 0, 0], ["Nb", "2d", 0.5, 0, 0.5], ["O", "4e", 0.1906, 0.2121, 0.4663], ["O", "4e", 0.2542, 0.7243, 0.4663], ["O", "4e", 0.328, 0.0134, 0.2606]]}}, "values": {"volume_Å3_per_atom": 13.71, "density_g_per_cm3": 5.8, "formation_energy_eV_per_atom": -2.849, "band_gap_eV": 5.4, "least_direct_gap_eV": 5.56, "magnetic_order": "none"}, "measured": ["Measured at an unlisted temperature: a = 5.735 Å, b = 5.742 Å, c = 9.933 Å and β = 125.26° (Journal of Solid State Chemistry 179, 551, 2006; COD 1528928). The relaxed volume is 2.7% larger. In the measured cell, the relaxed fractional coordinates put every atom within 0.07 Å of its measured place."], "notes_on_the_results": {"notes": ["Relaxed Sr₂InNbO₆: space group P2_1/c, 20 atoms in the primitive cell, 13.71 Å³ per atom, 5.80 g/cm³", "Neighbours: Sr has 10 O at 2.53 to 3.27 Å [2 more O at 3.42 to 3.43 Å]. In has 6 O (4 at 2.18 and 2 at 2.19 Å) [InO₆ octahedron]. Nb has 6 O at 2.00 Å [NbO₆ octahedron]. O1 has 1 Nb at 2.00 Å, 1 In at 2.18 Å (Nb–O–In 158°) and 3 Sr (1 at 2.56, 1 at 2.80 and 1 at 2.87 Å). O2 has 1 Nb at 2.00 Å, 1 In at 2.19 Å (Nb–O–In 156°) and 3 Sr (1 at 2.56, 1 at 2.78 and 1 at 2.89 Å). O3 has 1 Nb at 2.00 Å, 1 In at 2.18 Å (Nb–O–In 157°) and 4 Sr (2 at 2.53 to 2.66 and 2 at 3.23 to 3.27 Å). The shortest Sr–In distance is 3.40 Å and Sr–Nb 3.41 Å.", "Formation energy: −2.849 eV per atom, from fcc Sr (space group Fm-3m), tetragonal In (space group I4/mmm), bcc Nb (space group Im-3m) and O₂ molecules.", "Magnetism: no moments.", "r²SCAN had relaxed the crystal to 13.43 Å³ per atom.", "Band gap (B3LYP): 5.40 eV, indirect, from a point near k = (0.29, 0.27, −0.33) to Γ. The least direct gap is 5.56 eV, at Γ. On this structure r²SCAN's gap is 4.07 eV, and its least direct gap is 4.20 eV. Here k is in the reciprocal axes of the conventional cell."]}, "run_times": {"this_calculation": ["r²SCAN single point, 2 runs (20 atoms): 6 s (12 k-points) and 13 s (36 k-points, spin-polarised) on 4 vCPUs (AMD EPYC).", "r²SCAN single point, 2 runs (20 atoms, 150 k-points): 7 to 30 s each on 16 vCPUs.", "r²SCAN relaxation (20 atoms, 36 k-points, 4 steps): 9 s on 16 vCPUs (Intel Xeon).", "B3LYP relaxation (20 atoms, 12 k-points, 5 steps): 21 s on 16 vCPUs (AMD EPYC).", "r²SCAN single point with band energies, 2 runs (20 atoms, 36 k-points): 5 s (bands at 40 k-points) and 19 s (bands at 97 k-points) on 16 vCPUs.", "r²SCAN single point with band energies (20 atoms, 36 k-points, bands at 15 k-points): 10 s on 4 vCPUs (AMD EPYC).", "B3LYP single point with band energies (20 atoms, 24 k-points, bands at 4 k-points): 40 s on 16 vCPUs (Intel Xeon).", "Together these used 37 vCPU-minutes."]}}